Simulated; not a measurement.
{"formula": "BaSi2", "space_group": "Pnma", "property": "surface energy and band edges", "of": {"face": "(0 1 0)", "termination": "Si, with Ba2Si2 at 1.20 Å beneath it as cut"}, "method": {"name": "r²SCAN on a slab, with HSE06 for the band edges that are marked so", "program": "dft", "known_error": "In our tests on ten faces, ionisation energies were on average 0.4 eV off in HSE06 and 0.8 in r²SCAN, and up to 1.1 and 1.7 too low (MgO), and seven faces' affinities 0.3 and 0.4 eV off on average, and up to 0.9 and 1.2; the surface energy is untested."}, "notes": ["The cut breaks 19.1 Ba–Si (3.45 to 3.64 Å) bonds per nm², for the two new faces together.", "The slab is bare and stoichiometric. A learned potential (PET-OMat) chose its cut and starting positions, from which r²SCAN relaxed it, with its middle held. A reconstruction may have been missed."], "caution": "The crystal's structure or ground state is in some doubt; see the notes after the results.", "structure": {"cell": {"a": 9.019, "b": 6.762, "c": 11.604}, "sites": [["Ba", "4c", 0.0142, 0.25, 0.1922], ["Ba", "4c", 0.3418, 0.25, 0.9047], ["Si", "4c", 0.1981, 0.25, 0.4668], ["Si", "4c", 0.4141, 0.25, 0.5897], ["Si", "8d", 0.1948, 0.0733, 0.6446]], "relaxed_in": "r²SCAN", "starting_structure": "a measured one from the Crystallography Open Database", "slab": {"atoms": 72, "thickness_A": 20.3, "surface_cell": {"a": 9.02, "b": 11.6, "gamma": 90.0}}}, "values": {"surface_energy_J_per_m2": 0.54, "ionisation_energy_eV": 3.96, "electron_affinity_eV": 2.93, "ionisation_energy_hse06_eV": 4.09, "electron_affinity_hse06_eV": 2.81, "gap_at_face_eV": 1.03, "tensile_surface_stress_averaged_over_directions_N_per_m": 0.1, "outer_atoms_move_out_from_slab_middle_A": {"Si": -0.01}}, "measured": ["The measured electron affinity is 3.2 eV (quoted by Du et al., Journal of Applied Physics, 2014).", "A measured value depends on the face, and on how clean and flat the surface was."], "ground_state": {"method": "r²SCAN", "program": "dft", "energy_above_hull_meV_per_atom": 0, "magnetic_order": "none"}, "notes_on_the_results": {"notes": ["The remaining notes are on the crystal's structure and ground state.", "The crystal's relaxation moved far from the starting structure.", "At its size, the gap in r²SCAN is typically 20 to 40% too narrow, by our tests, and can be under half the real one."]}, "run_times": {"this_property": ["The learned potential PET-OMat, first guess at the structure, which DFT may not use (24 atoms): 10 s on 4 vCPUs (AMD EPYC).", "The learned potential PET-OMat, screening and relaxations of candidate slabs, 4 runs (at most 128 atoms): from 37 s (1 face) to 3.3 min (13 faces) on 16 vCPUs, summing to 6.6 min.", "r²SCAN relaxation in a fixed cell, 8 runs (cell with vacuum): from 20 s (24 atoms, 6 k-points, 5 steps) to 50 s (72 atoms, 4 k-points, 5 steps) on 16 vCPUs (AMD EPYC), summing to 4.5 min.", "r²SCAN single point, 5 runs (24 atoms): from 16 s (3×3×3 k-mesh) to 34 s (9 k-points, cell with vacuum) on 4 vCPUs (AMD EPYC), summing to 1.8 min.", "r²SCAN single point, 10 runs (cell with vacuum): from 15 s (48 atoms, 4 k-points) to 44 s (72 atoms, 6 k-points) on 16 vCPUs (AMD EPYC), summing to 4.2 min.", "r²SCAN single point with band energies, 4 runs (cell with vacuum): from 53 s (48 atoms, 9 k-points, bands at 14 k-points) to 76 s (72 atoms, 6 k-points, bands at 14 k-points) on 16 vCPUs (AMD EPYC), summing to 4.1 min.", "r²SCAN single point with band energies, 2 runs (24 atoms, bands at 1 k-point): 15 s (12 k-points) and 20 s (24 k-points) on 4 vCPUs (AMD EPYC).", "HSE06 single point with band energies (24 atoms, 18 k-points, bands at 2 k-points): 29 s on 32 vCPUs (AMD EPYC).", "HSE06 single point, 4 runs (4 k-points, cell with vacuum): from 1.9 min (24 atoms) to 16 min (48 atoms) on 16 vCPUs (AMD EPYC), summing to 40 min.", "Together these used 16 vCPU-hours.", "These runs were for 4 cuts of its faces together."]}}